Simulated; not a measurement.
{"material": "amorphous Hf₇₇Si₂₃ oxynitride with 25% N", "nominal_atomic_percent": {"Hf": 27.72, "N": 16.0, "O": 48.0, "Si": 8.28}, "how_its_cells_were_made": "The learned potential PET-MAD-S 1.6 cooled 6 melts of about 100 atoms (starting temperature 4300 to 4500 K) at 96 to 98 K/ps, with its pressure corrected to DFT's, to 45% of their starting temperature, and then to 300 K in a few ps. VASP, in r²SCAN+rVV10 without spin, then relaxed each glass's atoms and volume at 0 K. Springs kept the hot anions from pairing. So fast a quench leaves more disorder than a real glass has, and the composition may really crystallise or unmix.", "cell": "Number 1 of 6. One cell's values scatter about the glass's.", "atoms_in_the_cell": {"Hf": 28, "N": 16, "O": 48, "Si": 8}, "structure": {"method": "A learned potential's quench, last relaxed in r²SCAN+rVV10 by our DFT code.", "cubic_cell_side_angstrom": 10.914, "positions_angstrom": {"Hf": [[1.62, 7.77, 0.63], [7.23, 6.56, 8.94], [3.72, 7.15, 9.08], [6.72, 6.66, 3.59], [3.94, 10.72, 3.53], [8.64, 2.65, 10.9], [2.81, 10.79, 9.65], [1.45, 4.75, 5.42], [4.29, 3.19, 4.75], [2.13, 4.42, 9.63], [3.29, 2.05, 1.03], [3.54, 6.38, 3.61], [0.47, 4.19, 2.0], [10.22, 4.25, 7.82], [5.03, 0.93, 6.95], [7.49, 10.05, 7.43], [7.63, 1.14, 3.09], [9.33, 1.51, 6.2], [1.3, 1.48, 4.19], [9.45, 8.67, 2.68], [9.37, 4.2, 4.76], [1.52, 1.99, 7.24], [10.13, 6.02, 10.46], [1.44, 8.77, 4.78], [0.27, 7.24, 7.82], [0.15, 0.32, 1.55], [5.04, 8.78, 0.68], [7.06, 3.19, 8.0]], "N": [[0.84, 10.89, 8.72], [6.17, 10.68, 3.39], [6.31, 5.18, 7.77], [3.23, 8.83, 10.28], [10.13, 1.28, 10.84], [6.01, 9.6, 6.01], [0.15, 4.53, 9.68], [10.84, 3.12, 5.89], [5.09, 2.95, 6.99], [0.37, 2.11, 2.53], [0.71, 8.86, 6.71], [0.39, 0.61, 6.02], [4.33, 1.13, 10.37], [0.08, 4.85, 3.81], [1.7, 10.53, 3.6], [9.42, 4.36, 1.13]], "O": [[6.36, 10.22, 0.12], [8.41, 3.91, 9.32], [5.58, 7.31, 9.97], [10.32, 2.12, 8.24], [3.93, 4.93, 8.7], [8.74, 2.28, 4.36], [7.48, 2.19, 1.47], [2.01, 6.54, 8.1], [4.04, 10.15, 1.69], [3.2, 0.67, 7.66], [1.57, 4.0, 7.58], [4.51, 1.11, 5.1], [2.46, 2.66, 5.5], [8.54, 3.55, 6.71], [3.91, 4.93, 5.96], [2.14, 6.81, 4.97], [10.59, 8.26, 4.09], [5.17, 7.22, 4.87], [5.86, 10.69, 8.58], [6.88, 4.96, 1.93], [4.28, 7.97, 7.32], [6.08, 2.73, 3.6], [9.34, 6.22, 8.48], [0.06, 9.07, 1.38], [3.31, 1.78, 3.07], [9.17, 10.7, 2.5], [7.82, 5.42, 4.6], [0.22, 7.68, 9.85], [8.23, 10.69, 5.23], [3.59, 9.2, 4.98], [2.14, 3.64, 0.68], [8.04, 6.26, 10.82], [0.45, 6.2, 1.18], [2.72, 4.52, 3.69], [4.85, 3.33, 1.28], [1.88, 0.46, 0.47], [2.64, 6.21, 10.61], [6.98, 1.79, 9.79], [5.41, 7.44, 2.15], [1.67, 2.21, 9.42], [10.77, 5.74, 6.46], [7.64, 8.29, 8.16], [5.14, 4.95, 3.5], [7.3, 1.3, 7.1], [7.64, 8.46, 4.01], [2.61, 7.59, 2.37], [9.44, 10.54, 7.51], [8.5, 6.85, 2.28]], "Si": [[6.96, 9.85, 4.6], [8.25, 5.53, 1.36], [4.76, 4.61, 7.33], [0.2, 1.35, 9.51], [5.8, 3.84, 2.43], [5.89, 0.56, 10.08], [0.16, 10.34, 7.25], [4.75, 8.45, 5.89]]}}, "density": {"method": "The volume that VASP's r²SCAN+rVV10 gave after the learned potential's quench.", "known_error": "It was 4% from the measured density (root mean square) in 45 oxide glasses and dense films.", "g_per_cm3": 7.94}, "thermal_conductivity": {"method": "Calculated by the harmonic theory of Allen and Feldman, in r²SCAN+rVV10 without spin, by our plane-wave PAW DFT code. That relaxed the cell's atoms again at its volume, to 0.003 eV/Å, and found its force constants by perturbation theory, at 500 eV and Γ. They were interpolated to 4×4×4 wavevectors, with the long-ranged forces of the Born charges. A mode's diffusivity sums its couplings to the others by the heat flux, and we gave that sum's delta function a Gaussian's standard deviation of 1.2 meV, which is four spacings of the lower half of the modes. The modes have Bose–Einstein statistics, and the structure is frozen at every temperature. Anharmonicity, the long free paths of sound waves, any electrons' heat and a film's interfaces are left out.", "known_error": "It usually reads low, and it failed its check on films. For about 55 bulk oxide glasses at room temperature, it gave a median 0.8 of the measured value, and 0.65 to 1.1 for eight in ten. About a quarter of those were measured as diffusivities, which we multiplied by our own heat capacities. For 19 oxide and nitride films the median was 0.8 too, but that range was 0.5 to 1.6, and it predicted the changes between one laboratory's films no better than assuming none. In–Zn and In–Ga–Zn oxides read 0.45 to 0.75, and no oxide of Hf or Zr could be checked. Other temperatures are nearly unchecked, and the cold values can be much lower still, as Si₃N₄'s was at 100 K.", "at_300_k_w_per_m_k": 0.67, "along_x_y_and_z_at_300_k_w_per_m_k": [0.698, 0.652, 0.661], "by_temperature_w_per_m_k": {"100 K": 0.345, "150 K": 0.464, "200 K": 0.554, "250 K": 0.621, "300 K": 0.67, "400 K": 0.735, "500 K": 0.773, "600 K": 0.797}}, "dielectric_response": {"method": "Perturbation theory in r²SCAN+rVV10 by our DFT code, on a shifted 2×2×2 mesh, with the ions' part from the harmonic modes at Γ. One soft mode can dominate that part in a cell.", "known_error": "These weren't themselves checked against measurements. In 356 oxide cells both constants were a median 2% above those of a method in VASP, whose static constant erred by about 25% against measured oxides. That one was 1.6 to 1.8 times too high for five of nine films with much La or Zr, and only 0.4 to 0.6 of the four highest measured constants, those of Nb₂O₅, SrTa₂O₆, LaLuO₃ and a bismuth borate.", "electronic_dielectric_constant": 4.39, "static_dielectric_constant": 17.9, "mean_born_charges_e": {"Hf": 4.74, "N": -2.83, "O": -2.4, "Si": 3.48}}, "run_times": ["r²SCAN+rVV10 relaxation, perturbation theory with a field and Allen–Feldman sums in our DFT code (100 atoms): 802 s on 16 vCPUs (AMD EPYC)."]}